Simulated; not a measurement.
{"formula": "Cu2VO5", "space_group": "Pnnm", "property": "relaxed structure and formation energy", "method": {"name": "r²SCAN", "program": "dft", "known_error": "On oxides and halides in our tests, it missed measured formation enthalpies by 0.07 eV per atom and volumes by 1% on average. Its competing phases and elements may have used any of our builds. Put on one zero, their energies agreed within 0.13 meV per atom in nine of ten, but about one magnetic run in fifty ended in another state."}, "notes": ["The hull is built from a list of measured and predicted phases of these elements, in the same method. Most of those were relaxed by a learned potential and then loosely by DFT, which in a few left the potential's cell as it was.", "In our tests the cohesive energies of 22 transition metals missed by 0.4 eV per atom on average, and a compound carries its elements' errors in proportion.", "A label such as Cu1 counts that element's sites, in the structure's order.", "The formation energy is relative to fcc Cu, bcc V and O₂ molecules.", "Our list of phases has no other structure of this formula, so none was compared.", "r²SCAN can choose the wrong magnetic order, or give one to a crystal that really has none."], "caution": "Some of these results are doubtful; see the notes after them.", "values": {"formation_energy_eV_per_atom": -1.441, "energy_above_hull_meV_per_atom": 53, "cohesive_energy_eV_per_atom": 4.77, "band_gap_eV": 0.36, "gap_is_direct": false, "least_direct_gap_eV": 0.45, "density_g_per_cm3": 4.13, "volume_Å3_per_atom": 12.96, "magnetic_order": "antiferromagnetic", "kind_of_order_is_decided_in_this_method": true, "net_moment_μB_per_formula_unit": 0.0, "dimensions_of_bonding": 3, "is_polar": false, "nearest_neighbours_Å": {"V–O": 1.66, "Cu–O": 1.84}, "neighbours": {"Cu1": "6 O (2 at 1.84, 2 at 1.88 and 2 at 2.55 Å) [CuO₄ square, angles 81 to 98°]", "Cu2": "5 O (1 at 1.88, 2 at 1.92 and 2 at 2.03 Å)", "V": "4 O (2 at 1.66, 1 at 1.77 and 1 at 1.79 Å) [VO₄ tetrahedron]", "O1": "3 Cu (2 at 1.84 and 1 at 1.88 Å)", "O2 and O3": "1 V at 1.77 to 1.79 Å and 2 Cu at 1.88 to 1.92 Å", "O4": "1 V at 1.66 Å and 2 Cu at 2.03 and 2.55 Å"}, "shortest_distances_of_other_pairs_Å": {"Cu–Cu": 2.79, "Cu–V": 3.24}, "lowest_mixture_of_other_formulas": [{"formula": "Cu2V2O7", "space_group": "C2/c", "share_of_atoms": 0.688, "formation_energy_eV_per_atom": -1.888, "structure_is_from": "the Materials Project"}, {"formula": "Cu3O4", "space_group": "P2_1/c", "share_of_atoms": 0.292, "formation_energy_eV_per_atom": -0.668, "structure_is_by_analogy": true}, {"formula": "O2", "space_group": "C2/m", "share_of_atoms": 0.021, "formation_energy_eV_per_atom": -0.028, "structure_is_from": "the Materials Project"}], "energy_above_that_mixture_meV_per_atom": 53}, "structure": {"cell": {"a": 8.072, "b": 9.13, "c": 5.629}, "sites": [["Cu", "4e", 0, 0, 0.248], ["Cu", "4g", 0.3557, 0.1005, 0], ["V", "4g", 0.2685, 0.7449, 0], ["O", "4g", 0.1259, 0.07, 0], ["O", "4g", 0.3705, 0.5712, 0], ["O", "4g", 0.4069, 0.8947, 0], ["O", "8h", 0.1501, 0.7548, 0.2415]], "relaxed_in": "r²SCAN", "before_relaxation": {"source": "a calculated one from the Alexandria database", "space_group": "Pnnm", "cell": {"a": 8.129, "b": 9.221, "c": 5.777}, "sites": [["Cu", "4e", 0, 0, 0.2491], ["Cu", "4g", 0.3554, 0.102, 0], ["V", "4g", 0.2656, 0.7439, 0], ["O", "4g", 0.1289, 0.0662, 0], ["O", "4g", 0.3694, 0.5722, 0], ["O", "4g", 0.4069, 0.8959, 0], ["O", "8h", 0.1465, 0.7524, 0.2424]]}}, "notes_on_the_results": {"notes": ["A learned potential took the relaxation's first steps, and DFT finished it. Its relaxation looked for no distortion of lower symmetry, except any that an order of spins or orbitals brings. A separate calculation of its harmonic phonons, in the same method, gave an imaginary mode. That may mean that the crystal would distort at 0 K, but in a metal or a magnet it can also be only an error of that calculation. These values are for the structure as given.", "Through its 6 O, Cu1 shares edges with 2 Cu, and corners with 4 Cu (Cu–O–Cu 126 to 127°) and 4 V. Through its 5 O, Cu2 shares an edge with 1 Cu, and corners with 4 Cu (Cu–O–Cu 126 to 127°) and 4 V. Through its 4 O, V shares corners with 8 Cu.", "The band gap is indirect, from a point near k = (0.5, 0.01, 0.35) to the zone-boundary point k = (0.5, 0, 0). The least direct gap lies at a point near k = (0.5, 0.01, 0.3). Here k is in the reciprocal axes of the conventional cell.", "Without a U, the gap in r²SCAN of a compound with moments on an open d shell can be several times too narrow."]}, "run_times": {"relaxation_and_ground_state": ["The learned potential PET-OMat, first guess at the structure, which DFT may not use (32 atoms): 11 s on 4 vCPUs (AMD EPYC).", "r²SCAN single point (32 atoms, 24 k-points, spin-polarised): 42 s on 4 vCPUs (AMD EPYC).", "r²SCAN single point, 17 runs: from 15 s (32 atoms, 72 k-points, spin-polarised, light settings) to 1.8 min (64 atoms, 36 k-points, spin-polarised, light settings) on 16 vCPUs, summing to 9.5 min.", "r²SCAN relaxation, 3 runs (32 atoms): from 33 s (90 k-points, 7 steps) to 64 s (54 k-points, spin-polarised, 6 steps) on 16 vCPUs (AMD EPYC), summing to 2.5 min.", "r²SCAN single point with band energies, 3 runs (32 atoms, 90 k-points, spin-polarised): from 58 s (bands at 20 k-points) to 1.9 min (bands at 89 k-points) on 16 vCPUs (AMD EPYC), summing to 4.1 min.", "Together these used 4.4 vCPU-hours."]}}